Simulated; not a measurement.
{"formula": "Rb2TaBr5Cl", "space_group": "I4mm", "property": "magnetic ground state among collinear orders", "method": {"name": "r²SCAN+rVV10", "program": "dft", "known_error": "On insulators without a U in our tests, it told rightly whether a magnet has a net moment or is an antiferromagnet in 124 of 135, missed measured ordered moments by 0.4 μB on average, and gave an order to 9 of 22 that really have none. Its competing phases and elements may have used any of our builds. Put on one zero, their energies agreed within 0.13 meV per atom in nine of ten, but about one magnetic run in fifty ended in another state."}, "notes": ["The moments are spins alone, and a site's is that within a sphere whose radius is about 0.4 of its atom's shortest bond. That holds only a third to three quarters of a 4d or 5d ion's spin.", "The values with spin–orbit coupling rest on a further run, with no atom moved and the spins started along c. All the others leave it out.", "Without a U, the gap in r²SCAN+rVV10 of a compound with moments on an open d shell can be several times too narrow.", "The magnetic orders were compared without spin–orbit coupling, which is strong on Ta, and can change which is lowest."], "caution": "Some of these results are doubtful; see the notes after them.", "values": {"magnetic_order": "antiferromagnetic", "kind_of_order_is_decided_in_this_method": true, "net_moment_μB_per_formula_unit": 0.0, "site_moments_μB": {"Ta": [0.53, -0.53]}, "with_spin_orbit": {"sizes_of_spin_moments_μB": {"Ta": 0.51}}, "without_it_on_the_same_k_points": {"sizes_of_spin_moments_μB": {"Ta": 0.53}}, "list_of_orders": [{"order": "the ground state's order (spins opposed in half of the Ta–Ta pairs at 7.27 Å)", "energy_meV_per_magnetic_atom": -7.7}, {"order": "parallel spins", "energy_meV_per_magnetic_atom": 0}, {"order": "spins opposed in all of the Ta–Ta pairs at 7.27 Å", "energy_meV_per_magnetic_atom": 0.4}, {"order": "no moments", "energy_meV_per_magnetic_atom": 326}]}, "structure": {"cell": {"a": 7.603, "c": 9.796}, "sites": [["Rb", "4b", 0, 0.5, 0], ["Ta", "2a", 0, 0, 0.2476], ["Br", "2a", 0, 0, 0.5052], ["Br", "8c", 0.2412, 0.2412, 0.2501], ["Cl", "2a", 0, 0, 0.0069]], "relaxed_in": "r²SCAN+rVV10", "starting_structure": "a calculated one from the Alexandria database"}, "ground_state": {"method": "r²SCAN+rVV10", "program": "dft", "energy_above_hull_meV_per_atom": 0}, "notes_on_the_results": {"notes": ["By their coarse meshes of k-points, the list's energies can be several meV off.", "Spins are opposed in half of the Ta–Ta pairs at 7.27 Å and in all at 7.60 Å. The spins form alternating (110) layers, 5.4 Å apart. With its spins parallel, the net moment is 1.00 μB per formula unit, which counts the spin outside the spheres too.", "This is the lowest state found from seven collinear starts. The list's distances and energies, per Ta, are from rougher runs with fewer k-points, on the structure relaxed from parallel spins. With the full k-points, and relaxed only where that promised a gain, this state lies 7.7 meV per Ta below parallel spins. Relaxing this order promised next to no gain, so its structure is the one to which the parallel start relaxed. In the list, the state at +326 is a metal."]}}